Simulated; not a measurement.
{"property": "migration barrier of a dopant or an impurity", "host": "ZrN", "host_structure": "rock-salt", "guest": "He", "defect": "interstitial He", "definition": "The highest point of the lowest path that was found on which the guest can travel without end in at least one direction, counted from the defect's lowest form (a form is a relaxed local minimum). As for diffusion in equilibrium, the path needn't pass through that form, though a guest that starts there has to get out of it first. The guest may take a host atom's site while that atom stays beside it (within 3.3 Å for the lowest form, unless the path has a lower one, and about 4.7 Å on the way). It leaves out the energy to form the defect, and any trapping at others.", "method": "Plane-wave PAW DFT in our DFT code, on the host's r²SCAN lattice, with the supercell fixed and all atoms free. Forms were relaxed from many starts and joined by climbing-image elastic bands, in r²SCAN at 420 eV, in 128 sites with 2×2×2 k-points. In all it took 7 relaxations and 5 bands in r²SCAN. r²SCAN's barrier is from single points on the deciding structures, at 520 eV with 4×4×4 k-points. It has no spin polarisation. There is no zero-point, thermal, spin–orbit or added dispersion term.", "known_errors": "r²SCAN missed 13 measured barriers of H, C, N and O in elemental metals by 0.18 eV on average (at worst 0.60 too high). No compound was checked. The search can miss a lower form or path. A second one, with other random starts and twice the effort, moved 3 of 97 barriers by over 0.1 eV. VASP, on the same structures, came within 0.02 eV of 18 r²SCAN barriers of closed-shell defects in hosts with a gap, on average, and 0.11 at worst.", "migration_barrier_eV": {"r2SCAN": 1.05}, "r2SCAN_barrier_is_for_travel": "in all three dimensions", "directions": {"about": "These are r²SCAN's as relaxed, and those by extent count from form A. Directions and planes are in the conventional cell, and stand for their equivalents, which together may span more dimensions than one path does. All but the lowest had a lighter search, and so are upper bounds.", "r2SCAN_barriers_by_extent_of_travel_eV": {"in all three dimensions": 1.06}}, "path": {"about": "Structures and energies here are r²SCAN's as relaxed, before the final single points, and energies count from form A. A letter stands for all of a form's copies by symmetry, and a hop may be taken either way. Up to five of the lowest forms are listed, with those on the path. Other atoms than those named may lie well off their sites.", "forms": {"A": {"r2SCAN_energy_eV": 0.0, "is": "He between the sites. Nearest to the guest are 4 N at 2.06 Å and 4 Zr at 2.10 Å."}}, "hops": [{"hop": 1, "between": ["A", "A"], "largest_moves": "He by 2.3 Å", "r2SCAN_energies_along_it_eV": [0.0, 0.2, 0.78, 1.06, 0.77, 0.22, 0.01], "is_the_highest": true}], "a_sequence_of_hops_that_repeats": [1], "at_the_highest_saddle": "Nearest to the guest are 2 Zr at 1.86 Å and 2 N at 1.88 Å."}, "r2SCAN_as_relaxed_by_sites_in_the_supercell_eV": {"128": 1.06}, "structures": {"about": "The cells are the host's r²SCAN ones. The atoms are those within 4.5 Å of the guest, in Å from it, as r²SCAN relaxed them. The saddle needn't lie beside the lowest form.", "space_group": "Fm-3m (225)", "conventional_cell_ang": [[4.586, 0.0, 0.0], [0.0, 4.586, 0.0], [0.0, 0.0, 4.586]], "supercell_ang": [[0.0, 9.172, 9.172], [9.172, 0.0, 9.172], [9.172, 9.172, 0.0]], "lowest_form": ["He 0.00 0.00 0.00", "N 1.19 -1.19 1.19", "N 1.19 1.19 -1.19", "N -1.19 1.19 1.19", "N -1.19 -1.19 -1.19", "Zr 1.21 -1.21 -1.21", "Zr -1.21 -1.21 1.21", "Zr -1.21 1.21 -1.21", "Zr 1.21 1.22 1.22", "N 1.14 -3.45 -1.14", "N 1.14 -1.14 -3.45", "N -1.14 -3.45 1.14", "N -1.14 1.14 -3.45", "N -3.45 -1.14 1.14", "N -3.45 1.14 -1.14", "N 3.45 1.14 1.14", "N 1.14 1.14 3.45", "N 1.14 3.45 1.14", "N 3.45 -1.14 -1.14", "N -1.14 -1.14 3.45", "N -1.14 3.45 -1.14", "Zr -3.45 -1.15 -1.15", "Zr -1.15 -1.15 -3.45", "Zr -1.15 -3.45 -1.15", "Zr 1.15 1.15 -3.45", "Zr 1.15 -3.45 1.15", "Zr 3.45 -1.15 1.16", "Zr -3.45 1.15 1.15", "Zr 3.45 1.16 -1.15", "Zr 1.15 -1.15 3.45", "Zr 1.15 3.45 -1.15", "Zr -1.15 3.45 1.16", "Zr -1.15 1.16 3.45"], "highest_saddle": ["He 0.00 0.00 0.00", "Zr 1.32 0.00 -1.32", "Zr -1.32 0.00 1.32", "N 1.33 0.01 1.33", "N -1.33 -0.01 -1.33", "N 1.14 2.27 -1.14", "N 1.14 -2.27 -1.14", "N -1.14 2.27 1.14", "N -1.14 -2.27 1.14", "Zr 1.17 2.27 1.17", "Zr -1.17 -2.27 -1.17", "Zr -1.17 2.27 -1.17", "Zr 1.17 -2.27 1.17", "N 3.48 0.00 -1.14", "N 1.14 0.00 -3.48", "N -1.14 0.00 3.48", "N -3.48 0.00 1.14", "Zr 3.50 0.00 1.18", "Zr -1.18 0.00 -3.50", "Zr 1.18 0.00 3.50", "Zr -3.50 0.00 -1.18", "Zr 3.44 2.30 -1.15", "Zr 1.15 -2.30 -3.44", "Zr 3.44 -2.29 -1.15", "Zr 1.15 2.29 -3.44", "Zr -1.15 2.30 3.44", "Zr -3.44 -2.30 1.15", "Zr -1.15 -2.29 3.44", "Zr -3.44 2.29 1.15", "N 3.45 2.29 1.15", "N -1.15 -2.29 -3.45", "N 1.15 2.29 3.45", "N -3.45 -2.29 -1.15", "N 3.45 -2.29 1.15", "N -1.15 2.29 -3.45", "N 1.15 -2.29 3.45", "N -3.45 2.29 -1.15"]}, "warnings_in_any_run_including_those_set_aside": {"cutoff_below_recommended": "The cutoff of 520 eV is below the recommended 700 eV.", "neb_end_point": "The last end point has a residual force of 0.0697 eV/Å, so the barrier from this end point is underestimated."}, "run_times": ["a stretch of the search, which is many r²SCAN relaxations and elastic bands, in our DFT code (129 atoms): 2,704 s on 16 vCPUs (AMD EPYC).", "r²SCAN single point, at the higher cutoff and on the finer mesh, in our DFT code, 2 runs (129 atoms): 353 to 360 s each on 16 vCPUs (AMD EPYC)."]}